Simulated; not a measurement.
{"title": "A matched pair for the selective deposition of Mo: Mo(NtBu)₂(NMe₂)₂, with hexyne as the inhibitor, on TiN(100) and on SiO₂", "precursor": "Mo(NtBu)₂(NMe₂)₂ [bis(tert-butylimido)bis(dimethylamido)molybdenum]", "inhibitor": "hexyne [3-hexyne]", "co-reactant": "H₂ [hydrogen]", "series": ["Selective deposition: each precursor, after hexyne [3-hexyne], on two surfaces. The first is bare TiN(100), and the second is amorphous SiO₂ with 4.1 OH per nm²", "Selective deposition: Mo(NtBu)₂(NMe₂)₂ [bis(tert-butylimido)bis(dimethylamido)molybdenum], after each inhibitor, on two surfaces. The first is bare TiN(100), and the second is amorphous SiO₂ with 4.1 OH per nm²"], "method": "Plane-wave PAW DFT, on periodic slabs. Learned potentials quenched any glass and proposed the poses and paths, and r²SCAN+rVV10 refined the lowest, so it gives the structures, bond lengths and charges. The other functionals' energies are single points on those structures, with hybrids only where the slab has a gap. A lower pose or path may exist, and only a few sorts of first reaction were searched. On a layer those were up to three sorts at what is left of the surface, and one attack on the inhibitor.", "known_errors": "Such calculations failed our test of whether they predict a measured selectivity. A kinetic rule, which we fixed beforehand, turned their energies into a call of growth on one surface, on the other, or with no selectivity. It was right for 22 of 50 published cases (44%), where always saying “no selectivity” is right for 25. Of the 25 selective cases it got 6 and had 3 backwards, and it called 9 of the other 25 selective. Where all the functionals agreed it was right for 19 of 38. On 24 further cases it got 11, as does that same guess. This tests the slabs, the energies and that rule together, and says nothing of any one energy's accuracy. The simpler comparisons of rates that are given here weren't tested themselves, and neither they nor the methods' agreement should be read as a forecast of whether or where a film grows. Each surface is one small, ideal patch, which is taken to stay as it is. A rate is that of the most reactive site that was found, however scarce, so a face with few such sites can seem as reactive as one with many. Steps, grain boundaries, dirt, later reactions, the precursor's decomposition in the gas and the growth of nuclei are left out, so a ratio of first steps' rates isn't a film's selectivity. This method's transition states missed our check against measurements: r²SCAN+rVV10 put 18 of 19, mostly of small molecules on silicon and metals, lower against the gas than experiments do, and was off by 0.38 eV on average (76% of their mean size, or 3.7 decades in a rate at 250 °C), and rev-vdW-DF2 by 0.30 eV (59%). A second check judged r²SCAN+rVV10's mean errors by pass marks that we fixed beforehand. Its measurements are mostly of small molecules, and its desorptions mostly of weakly bound ones, near 200 K. The 55 free-energy barriers to desorption from metals were 22% off, mostly too high, which passes, but is no better than guessing one value for all (rev-vdW-DF2 was 30% off, mostly too low, and misses). Without Au and Ag r²SCAN+rVV10's error is 32%, which would miss. The 31 on bare oxides and graphite were 18% off, which passes (rev-vdW-DF2 was 29% off, and misses). The 20 prefactors of desorption were 1.5 decades off, mostly too high, which only just passes, but is no better than guessing one value for all. The 16 free-energy barriers to a first reaction on metals were 26% off, mostly too low, which misses (rev-vdW-DF2 was 26% off, mostly too low, and misses). The 14 free-energy barriers to a layer's decomposition on metals were 51% off, mostly too high, which misses, and is no better than guessing one value for all (rev-vdW-DF2 was 50% off, and misses). The worst was four times too high, in a perfect layer that left its fragments no free site, and 3 more layers gave no value. The 10 chances that a precursor reacts at a collision were 4.2 decades off, too high in 8, which misses, and is no better than guessing one value for all (rev-vdW-DF2 was 4.0 decades off, too high in 8, and misses). About half of those references are our estimates from the dose that saturates a face, whereas the calculation is for its best site. The 12 chances that H₂ or CH₄ reacts at a collision with a metal were 1.6 decades off, too high in 12, which passes (rev-vdW-DF2 was 1.0 decades off, too high in 10, and passes). The 43 full layers' densities were 27% off, which misses. On metals the outcome was right for 42 of 43 molecules that react on heating, and 18 of 27 that leave whole, which misses. Another 5 of its slowest cases hadn't ended. No rate was checked for a precursor of Mo, Ru or Hf, on a native oxide, or for any precursor on a layer. The SiO₂ slab isn't in its lowest form. The values here count from the slab as it was prepared, unless they say otherwise.", "definitions": "Energies are electronic ones, in eV, with no zero-point term. A binding energy, a top and a reaction energy count from the surface and the molecule apart, and are negative where they lie lower. A reaction's top is its highest saddle, or what stands in for one, and its products may lie higher still. Its barrier is that top above the whole molecule's bound state, as it's given. No barrier was searched between that state and the gas or a path's start, so the desorption barrier is taken as the binding's size. A reaction's values are those of the site where its path was followed, and its product may lie lower at another. A table of the fastest reaction's rates takes each method's own fastest at each temperature. But on a layer each reaction's way in from the gas was followed too, and gives the top where it's the harder step. A layer's loss counts from the intact layer, with any co-reactant apart. It's that of one of the better-held molecules, so a weaker one may go sooner, and the last ones later. A method that has no value for it is given r²SCAN+rVV10's in the fates. Those and the uptakes are a freshly dosed layer's, before any co-reactant. A star marks what is bound to the surface, and ·H a molecule or ligand that has taken up a hydrogen.", "rates": {"about": "Rates are by transition-state theory, from each named method's energies on r²SCAN+rVV10's structures, with a value for each temperature. The spread is the range of the methods' logarithms. rev-vdW-DF2 and optB88-vdW are close kin, so their agreement shows little. Gases are ideal, with their translation, rigid rotation, symmetry number and spin. Calculated vibrations are r²SCAN+rVV10's harmonic ones, of the whole molecule and of the surface's light atoms that it engages. A small imaginary one counts as real, and any under 50 cm⁻¹ is raised to that. Estimated vibrations come from a rule of ours, which turns a gas's rigid motions into soft vibrations and is fitted to calculated ones, so their prefactors are only typical ones. On 919 calculated states, most of them outside that fit, it misses the free energy's thermal part by 12% on average (about 13-fold in a rate at 280 °C), and by far more with bulky ligands, so it's shifted to match a like calculated state where there is one. For a bulky precursor that is bonded or reacting on an insulator's layer, that shift instead comes from fits of ours to how tightly its structure is held, made on about 4,000 calculated states. With each face left out in turn, they miss those states' thermal part by 5% on average (about threefold in a rate at 250 °C). They're less sure in the most crowded states, and at a top that is no saddle. On a conductor's layer the same fits are used, and are less sure, since they were made on insulators. They're corrected there by half of their mean miss on the clean face, for that precursor or else for others. Every site is taken to cover 0.2 nm², to match the calculated one, to ignore its neighbours and to trap each molecule that strikes it while it's empty. Desorption follows from that by detailed balance. “At once” marks a constant over kT/h, about 10¹³ s⁻¹, where this theory fails and no spread is given. A reaction's rate is how fast an unreacted site is converted for good, if that were its only reaction. A product can fall back until its by-product leaves, or until a further step uses it up, which is assumed to take a second. Only the time that a site spends unreacted is counted, so a rate can exceed that step's. A reaction with no barrier, whose product lies below the bound molecule, is taken straight from the gas, with no wait as that molecule, so its rate is an upper limit. A layer's group that leaves as a molecule counts as lost only once it's in the gas. An H atom that splits off an arriving molecule on a metal is assumed not to return. The rate includes the wait for a molecule, so it can't exceed the collisions, and methods that all reach that limit may still differ on the barrier. Tunnelling, other conformers and a weakly bound molecule's free gliding are left out, so the spread isn't the whole error. These are single steps on an ideal face, and not rates of growth.", "celsius": [150, 250, 350], "pressures_Pa": {"precursor": 10, "inhibitor": 100, "co-reactant": 100}}, "surfaces": {"TiN(100)": {"is": "bare TiN(100)", "work_function_eV": {"r²SCAN+rVV10": 2.78}}, "SiO₂": {"is": "amorphous SiO₂ with 4.1 OH per nm²", "note": "This is one patch of 1.5 nm² of one glass, whose sites differ from each other and from other patches'. It has strained small rings, and hollows about 5 Å deep.", "slab's_band_edges_from_the_vacuum_eV": {"r²SCAN+rVV10": {"highest_filled": -8.15, "lowest_empty": -1.93}, "HSE06-D3(BJ)": {"highest_filled": -9.09, "lowest_empty": -1.75}}}}, "precursor_on_the_clean_surfaces": {"TiN(100)": {"cell": "1.78 nm², 160 atoms before the gas, 3×3 k-points and 510 eV", "whole_molecule": {"shortest_distances_Å": {"its N to the face's Ti": 1.93, "its Mo to the face's N": 2.06}, "its_most_stretched_bond": "Mo–N, by 16%", "bader_charge_of_the_bound_molecule_e": -1.49, "binding_energy_eV": {"r²SCAN+rVV10": -4.38, "rev-vdW-DF2": -3.51, "optB88-vdW": -3.94, "spread": "0.87 eV (20%)"}, "vibrations": "calculated", "desorption": {"log10_prefactor_per_second_at_250_C": 24.7, "log10_rate_constant_per_second": {"r²SCAN+rVV10": [-26.5, -16.7, -10.1], "rev-vdW-DF2": [-16.2, -8.3, -3.0], "optB88-vdW": [-21.3, -12.5, -6.5], "spread": [10.3, 8.4, 7.1]}}}, "fastest_reaction_by_r²SCAN+rVV10_at_250_C": {"equation": "Mo(NtBu)₂(NMe₂)₂ → Mo(NtBu)₂(NMe₂)* + NMe₂*", "doubts": ["Some of these results are doubtful; see the notes after them."], "sort": "scission of its Mo–NMe₂ bond", "lengths_at_its_top_Å": {"Mo–N, parting": 3.7}, "bader_charge_of_the_gas's_atoms_at_its_end_e": -1.53, "reaction_energy_eV": {"r²SCAN+rVV10": -4.17, "rev-vdW-DF2": -3.3, "optB88-vdW": -3.75, "spread": "0.87 eV (21%)"}, "vibrations": "calculated", "log10_prefactor_per_second_at_250_C": 13.6, "notes_on_the_results": {"doubts": ["By r²SCAN+rVV10 at 250 °C its product mostly falls back, so its rate rests on the assumed further step, and would be higher if that is quicker."]}}, "other_reactions": [{"equation": "Mo(NtBu)₂(NMe₂)₂ → C₁₂H₂₉MoN₄* + H*, by C–H scission, with the H going to the face's N", "doubts": ["Some of these results are doubtful; see the notes after them."], "r²SCAN+rVV10": {"reaction_energy_eV": -2.49}, "notes_on_the_results": {"doubts": ["At 250 °C its product mostly falls back.", "Its product is only a shoulder just past the saddle, and no settled form of it was found."]}}]}, "SiO₂": {"cell": "1.45 nm², 101 atoms before the gas, 1×1 k-points and 540 eV", "whole_molecule": {"shortest_distances_Å": {"its N to the face's H": 1.77}, "bader_charge_of_the_bound_molecule_e": 0.15, "binding_energy_eV": {"r²SCAN+rVV10": -1.36, "rev-vdW-DF2": -1.24, "optB88-vdW": -1.6, "HSE06-D3(BJ)": -1.43, "ωB97M-V": -1.3, "spread": "0.36 eV (26%)"}, "vibrations": "calculated", "desorption": {"log10_prefactor_per_second_at_250_C": 21.2, "log10_rate_constant_per_second": {"r²SCAN+rVV10": [6.0, 8.9, 10.9], "rev-vdW-DF2": [7.5, 10.1, 11.9], "optB88-vdW": [3.1, 6.6, 8.9], "HSE06-D3(BJ)": [5.2, 8.3, 10.3], "ωB97M-V": [6.7, 9.5, 11.4], "spread": [4.4, 3.5, 3.0]}}}, "fastest_reaction_by_r²SCAN+rVV10_at_250_C": {"equation": "O–H* + Mo(NtBu)₂(NMe₂)₂ → O–Mo(NtBu)₂(NMe₂)* + HNMe₂", "doubts": ["Some of these results are doubtful; see the notes after them."], "sort": "exchange of its NMe₂ with the face's O–H", "reaction_energy_with_the_by_product_in_the_gas_eV": {"r²SCAN+rVV10": -1.48, "rev-vdW-DF2": -1.34, "optB88-vdW": -1.65, "HSE06-D3(BJ)": -1.62, "ωB97M-V": -1.53, "spread": "0.31 eV (21%)"}, "desorption_barrier_of_the_by_product_eV": {"r²SCAN+rVV10": 0.76, "rev-vdW-DF2": 0.64, "optB88-vdW": 0.73, "HSE06-D3(BJ)": 0.6, "ωB97M-V": 0.75, "spread": "0.16 eV (21%)"}, "vibrations": "calculated", "notes_on_the_results": {"doubts": ["No barrier was found on the path to its product, so its rate is an upper limit."]}}, "other_reactions": [{"equation": "O–H* + Mo(NtBu)₂(NMe₂)₂ → O–Mo(NtBu)(NHtBu)(NMe₂)₂*", "doubts": ["Some of these results are doubtful; see the notes after them."], "r²SCAN+rVV10": {"reaction_energy_eV": -1.75}, "notes_on_the_results": {"doubts": ["At 250 °C its product mostly falls back.", "Another proposed path, which might be lower, came to nothing in DFT."]}}]}}, "inhibitor_on_the_clean_surfaces": {"TiN(100)": {"cell": "1.16 nm², 104 atoms before the gas, 3×3 k-points and 510 eV", "whole_molecule": {"shortest_distances_Å": {"its C to the face's Ti": 2.04}, "its_most_stretched_bond": "C–C, by 9%", "bader_charge_of_the_bound_molecule_e": -0.81, "binding_energy_eV": {"r²SCAN+rVV10": -1.14, "rev-vdW-DF2": -0.75, "optB88-vdW": -0.95, "spread": "0.39 eV (34%)"}, "vibrations": "calculated", "desorption": {"log10_prefactor_per_second_at_250_C": 17.9, "log10_rate_constant_per_second": {"r²SCAN+rVV10": [4.8, 7.4, 9.0], "rev-vdW-DF2": [9.4, 11.1, 12.2], "optB88-vdW": [7.0, 9.1, 10.5], "spread": [4.6, 3.7, 3.2]}}}, "fastest_reaction_by_r²SCAN+rVV10_at_250_C": {"equation": "hexyne → C₆H₉* + H*, by C–H scission, on the face's metal atoms", "doubts": ["Some of these results are doubtful; see the notes after them."], "sort": "scission of one of its C–H bonds on the face's metal atoms", "lengths_at_its_top_Å": {"C–H, parting": 1.64}, "bader_charge_of_the_gas's_atoms_at_its_end_e": -1.1, "reaction_energy_eV": {"r²SCAN+rVV10": -0.83, "rev-vdW-DF2": -0.46, "optB88-vdW": -0.69, "spread": "0.37 eV (45%)"}, "vibrations": "calculated", "log10_prefactor_per_second_at_250_C": 13.6, "notes_on_the_results": {"doubts": ["By r²SCAN+rVV10 at 250 °C its H could return within a second, so its rate holds only if that H is carried off.", "Its reaction energy is that of a lower form of the product, to which no way was calculated."]}}, "other_reactions": [{"equation": "hexyne → C₆H₁₀*, with new covalent bonds", "r²SCAN+rVV10": {"reaction_energy_eV": -0.85}, "notes_on_the_results": {"doubts": ["At 250 °C its product mostly falls back."]}}, {"equation": "hexyne → C₆H₉* + H*, by C–H scission, with the H going to the face's N", "r²SCAN+rVV10": {"reaction_energy_eV": -0.33}, "notes_on_the_results": {"doubts": ["At 250 °C its product mostly falls back."]}}]}}, "inhibitor_layers": {"TiN(100)": {"form": "a layer of C₆H₉ from hexyne, held by C–Ti bonds (hexyne → C₆H₉* + ½ H₂)", "doubts": ["Some of these results are doubtful; see the notes after them."], "molecules_in_the_cell": 5, "molecules_per_nm2": 2.8, "height_Å": 5.1, "bonds_to_the_face": {"C–Ti": {"for_each_molecule": 2.0, "mean_Å": 2.38}}, "share_of_the_face_hidden_from_above": 0.89, "widest_opening_from_above_Å": 1.5, "widest_opening_with_one_missing_Å": 4.6, "energy_of_adding_the_first_eV": {"r²SCAN+rVV10": -0.92, "rev-vdW-DF2": -0.7, "optB88-vdW": -0.86, "spread": "0.22 eV (24%)"}, "notes_on_the_results": {"doubts": ["The program warned of the cell with 1 molecule (density in vacuum).", "The program warned of the cell with 2 molecules (density in vacuum).", "The program warned of the cell with 3 molecules (density in vacuum).", "The program warned of the cell with 4 molecules (density in vacuum).", "The program warned of the cell with 5 molecules (density in vacuum).", "The program warned of the cell with 6 molecules (density in vacuum).", "The program warned of the layer with a hole (density in vacuum)."]}}, "SiO₂": {"form": "a layer of C₆H₁₁ from hexyne, held by C–O bonds, in place of some of the face's H (hexyne + H* → C₆H₁₁*)", "doubts": ["Some of these results are doubtful; see the notes after them."], "molecules_in_the_cell": 5, "molecules_per_nm2": 3.4, "height_Å": 4.4, "bonds_to_the_face": {"C–O": {"for_each_molecule": 1.0, "mean_Å": 1.39}}, "share_of_the_face_hidden_from_above": 0.94, "widest_opening_from_above_Å": 1.2, "widest_opening_with_one_missing_Å": 4.1, "face's_protons_left_in_the_cell": {"O–H": 1}, "energy_of_adding_the_first_eV": {"r²SCAN+rVV10": -1.68, "rev-vdW-DF2": -1.61, "optB88-vdW": -1.79, "HSE06-D3(BJ)": -1.78, "ωB97M-V": -1.64, "spread": "0.18 eV (11%)"}, "notes_on_the_results": {"doubts": ["By r²SCAN+rVV10 this form wouldn't be taken up in 100 s at 100 Pa and then stay for a second, between 100 and 300 °C, so the layer may not form.", "The layer with a hole lies 0.3 eV above the best packing of as many molecules, and one of its face's atoms is 1.6 Å from its place on the clean face. So the hole may be more reactive than a site that was never filled."]}}}, "precursor_on_a_full_layer": {"TiN(100)": {"cell": "1.78 nm², with 235 atoms in the slab and its layer, 2×2 k-points and a cutoff of 510 eV", "not_searched": ["No attack on the inhibitor was searched, since none of the usual sorts suits it and this precursor.", "The clean face's reaction Mo(NtBu)₂(NMe₂)₂ → C₁₂H₂₉MoN₄* + H*, by C–H scission, with the H going to the face's N wasn't searched here."], "whole_molecule": {"shortest_distances_Å": {"its H to an inhibitor's H": 2.05}, "height_of_its_Mo_above_the_undisturbed_layer's_highest_heavy_atom_Å": 2.1, "bader_charge_of_the_bound_molecule_e": 0.01, "binding_energy_eV": {"r²SCAN+rVV10": -0.78, "rev-vdW-DF2": -0.61, "optB88-vdW": -0.98, "spread": "0.37 eV (47%)"}, "vibrations": "estimated", "desorption": {"log10_rate_constant_per_second": {"r²SCAN+rVV10": [11.7, "at once", "at once"], "rev-vdW-DF2": ["at once", "at once", "at once"], "optB88-vdW": [9.4, 11.4, 12.7]}}}, "fastest_reaction_by_r²SCAN+rVV10_at_250_C": {"equation": "Mo(NtBu)₂(NMe₂)₂ → Mo(NtBu)₂(NMe₂)* + NMe₂*", "doubts": ["Some of these results are doubtful; see the notes after them."], "sort": "scission of its Mo–NMe₂ bond", "lengths_at_its_top_Å": {"Mo–N, parting": 3.15}, "reaction_energy_eV": {"r²SCAN+rVV10": 0.34, "rev-vdW-DF2": 0.72, "optB88-vdW": 0.2, "spread": "0.52 eV (153%)"}, "vibrations": "estimated", "log10_prefactor_per_second_at_250_C": 10.6, "notes_on_the_results": {"doubts": ["Its saddle wasn't followed down to the reactants and the products.", "Its product has a MoC₁₀H₂₄N₃ with no bond to the face or the layer. Whether that would stay wasn't calculated.", "The search moved inhibitors by up to 2.2 Å across the face, and the energies include that. No barrier to those moves was calculated, so the layer may block more than this shows.", "Other bonds changed too, or an inhibitor was pushed up, and the energies include that.", "The single point of the reaction's top lies 0.12 eV below the run that made its structure, so the two are probably in different electronic states."]}}}, "SiO₂": "It wasn't calculated, since this layer isn't shown to stay at any of these temperatures, by any of the methods."}, "precursor_on_a_layer_with_one_molecule_missing": {"TiN(100)": {"cell": "1.78 nm², with 220 atoms in the slab and its layer, 2×2 k-points and a cutoff of 510 eV", "not_searched": ["No attack on the inhibitor was searched, since none of the usual sorts suits it and this precursor.", "The clean face's reaction Mo(NtBu)₂(NMe₂)₂ → C₁₂H₂₉MoN₄* + H*, by C–H scission, with the H going to the face's N wasn't searched here."], "whole_molecule": {"shortest_distances_Å": {"its H to the face's Ti": 2.68}, "height_of_its_Mo_above_the_undisturbed_layer's_highest_heavy_atom_Å": 1.3, "bader_charge_of_the_bound_molecule_e": -0.01, "binding_energy_eV": {"r²SCAN+rVV10": -1.07, "rev-vdW-DF2": -0.9, "optB88-vdW": -1.32, "spread": "0.42 eV (39%)"}, "vibrations": "estimated", "desorption": {"log10_prefactor_per_second_at_250_C": 19.7, "log10_rate_constant_per_second": {"r²SCAN+rVV10": [8.3, 10.5, 12.0], "rev-vdW-DF2": [10.3, 12.1, "at once"], "optB88-vdW": [5.3, 8.1, 10.0], "spread": [5.0, 4.0, null]}}}}, "SiO₂": "It wasn't calculated, since this layer isn't shown to stay at any of these temperatures, by any of the methods."}, "comparison": {"about": "These are calculated steps on ideal slabs, and no forecast of whether or where a film grows, even where the methods agree. A rule that we built on such steps called 22 of 50 published cases of selective deposition rightly (44%), where always saying “no selectivity” gets 25. What follows comes from the same states as the rates above. The precursor's uptake is how often an empty site gains it for at least a second. Where the bound molecule stays that long, every collision is assumed to count, less any that a calculated saddle before that state turns back. Otherwise it's the collisions times the chance of its likeliest reaction that leaves its central atom there. It has a range where a product can fall back or carry that atom off, or where the whole molecule, if it ignored its neighbours, would fill most sites but leaves within a second, as the further step that uses that state up takes a second or no time. Where r²SCAN+rVV10 has a by-product leave within that second, its calculated exit is the further step, and gives no range. By our own criterion the inhibitor stays where a lone molecule takes the layer's form within 100 s at 100 Pa, and then can't return to the gas within a second. A form that loses an H to a metal, or an acidic one to a bare metallic nitride's N or a metal's adsorbed O (whose hop to the metal is assumed), stays instead unless it's over 0.2 eV uphill in free energy, with that H adsorbed or gone as H₂ at 0.1 Pa, and always where we lack the H's energy. The layer is then taken to be complete, unless heat removes one of its molecules, or takes one over the top of a scission on a metal (other than a β hydrogen's), within a second, which may only thin it, and the precursor then has no rate. Nor has it where a form that wouldn't last crosses such a top, or loses one of two fragments other than H, sooner than it returns to the gas. Otherwise, where no form stays the surface is taken to be clean, though a few molecules may still break there, and where only another form does, whose layer wasn't calculated, the precursor has no rate. A layer is full by our own cut-off on what a further molecule gains, and a missing molecule's site is as it was before the inhibitor came. Further bonds, cross-links and reactions of a molecule's leftover ligands are left out, and only a few sorts of loss were searched. A form that has given off a by-product is assumed not to return, though on a hydroxylated oxide it might, by taking a neighbouring OH's proton.", "the_inhibitor's_fate": {"TiN(100)": {"note": "These leave out its decomposition, which has no calculated rate.", "r²SCAN+rVV10": ["stays unless it decomposes", "stays unless it decomposes", "stays unless it decomposes"], "rev-vdW-DF2": ["reacts too slowly to stay", "reacts too slowly to stay", "stays but may not fill its layer"], "optB88-vdW": ["stays unless it decomposes", "stays unless it decomposes", "stays unless it decomposes"]}, "SiO₂": {"r²SCAN+rVV10": ["reacts too slowly to stay", "reacts too slowly to stay", "reacts too slowly to stay"], "rev-vdW-DF2": ["reacts too slowly to stay", "reacts too slowly to stay", "reacts too slowly to stay"], "optB88-vdW": ["reacts too slowly to stay", "reacts too slowly to stay", "reacts too slowly to stay"], "HSE06-D3(BJ)": ["reacts too slowly to stay", "reacts too slowly to stay", "reacts too slowly to stay"], "ωB97M-V": ["reacts too slowly to stay", "reacts too slowly to stay", "reacts too slowly to stay"]}}, "log10_of_the_precursor's_uptake_on_TiN(100)_over_that_on_SiO₂": {"without the inhibitor": {"r²SCAN+rVV10": [0.0, 0.0, 0.0], "rev-vdW-DF2": [0.0, 0.0, 0.0], "optB88-vdW": [0.0, 0.0, 0.0], "spread": [0.0, 0.0, 0.0]}}, "at_250_C": {"the inhibitor": "By r²SCAN+rVV10, on TiN(100) the inhibitor stays unless it decomposes, and on SiO₂ it reacts too slowly to stay. On TiN(100) the layer's form lasts only if the H that it loses is carried off. On TiN(100) no rate is given for the layer's loss by heat or H₂. By rev-vdW-DF2, on TiN(100) it reacts too slowly to stay.", "without the inhibitor": "By r²SCAN+rVV10, on TiN(100) the precursor binds by 4.4 eV and stays, and is assumed to be taken up at every collision, which is an upper limit, as any barrier on its way in is left out. On SiO₂ the precursor is taken up by reacting (O–H* + Mo(NtBu)₂(NMe₂)₂ → O–Mo(NtBu)₂(NMe₂)* + HNMe₂), at about 10^4 s⁻¹. On SiO₂ DFT didn't search for a barrier on the way to that path's start, so the rate may be too high. Its calculated uptake is within tenfold on the two by all 3 methods. It's over 1 s⁻¹ on both by all 3 methods."}}, "run_times": {"about": "Measured hours of all the calculations that this pair draws on, most of which other records share. A card is a GPU.", "programs": ["dft", "dft", "PET-MAD-S 1.6.0", "simple-dftd3 1.7"], "r²SCAN+rVV10": {"core_hours": 2521.08}, "rev-vdW-DF2": {"core_hours": 179.82}, "optB88-vdW": {"core_hours": 164.28}, "HSE06-D3(BJ)": {"core_hours": 0.22, "card_hours": 0.13}, "ωB97M-V": {"core_hours": 0.85, "card_hours": 0.23}, "searches, and other runs": {"core_hours": 711.92, "card_hours": 0.25}}}